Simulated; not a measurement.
{"formula": "YNi2Al2", "space_group": "I4/mmm", "property": "electric field gradients and quadrupole couplings", "method": {"name": "r²SCAN", "program": "our DFT code", "known_error": "In our tests on 74 crystals, none a known magnet or with a U, 83 quadrupole couplings lay typically 10% from the measured ones, but small ones can be far off, and in four salts with nearly degenerate d orbitals Fe's Mössbauer splittings were mostly 1.6 to 3 times too large."}, "notes": ["The gradients are for atoms at rest. Vzz is the tensor's principal value of largest size. A coupling is the size of eQVzz/h, for the isotope's tabulated quadrupole moment Q (Stone, IAEA, INDC(NDS)-0833, 2021). A site's number counts its element's sites in the structure's order.", "The gradients are those of the magnetic state, whose order, uneven filling of the orbitals or slight distortion can give a site a gradient or an asymmetry that the structure's symmetry forbids. Where it makes a site's atoms differ, the largest is given. An NQR line leaves out the hyperfine field of that order, which would split it.", "The remaining notes are on the crystal's structure and ground state.", "Another structure of this formula, one from OQMD in space group I4/mmm too but with its atoms arranged differently, lies 6 meV per atom below the crystal."], "caution": "Some of these results are doubtful; see the notes after them.", "structure": {"cell": {"a": 4.056, "c": 19.75}, "sites": [["Y", "4e", 0, 0, 0.1284], ["Ni", "4d", 0, 0.5, 0.25], ["Ni", "4e", 0, 0, 0.4332], ["Al", "4c", 0, 0.5, 0], ["Al", "4e", 0, 0, 0.3125]], "relaxed_in": "r²SCAN", "starting_structure": "a calculated one from the Alexandria database"}, "values": {"sites": {"Y": {"Vzz_1e21_V_per_m2": 2.63, "asymmetry": 0.0}, "Ni1": {"Vzz_1e21_V_per_m2": -1.93, "asymmetry": 0.0, "isotope": "61Ni", "quadrupole_coupling_size_MHz": 7.56, "highest_NQR_line_MHz": 3.78}, "Ni2": {"Vzz_1e21_V_per_m2": -0.88, "asymmetry": 0.0, "isotope": "61Ni", "quadrupole_coupling_size_MHz": 3.46, "highest_NQR_line_MHz": 1.73}, "Al1": {"Vzz_1e21_V_per_m2": 3.13, "asymmetry": 0.57, "Vzz_axis": "at right angles to c", "isotope": "27Al", "quadrupole_coupling_size_MHz": 11.1, "highest_NQR_line_MHz": 3.15}, "Al2": {"Vzz_1e21_V_per_m2": -0.57, "asymmetry": 0.0, "Vzz_axis": "along c (towards a neighbouring Ni)", "isotope": "27Al", "quadrupole_coupling_size_MHz": 2.01, "highest_NQR_line_MHz": 0.603}}}, "ground_state": {"method": "r²SCAN", "program": "our DFT code", "energy_above_hull_meV_per_atom": 52, "magnetic_order": "ferromagnetic", "kind_of_order_is_decided_in_this_method": false}, "notes_on_the_results": {"notes": ["By Löwdin's projections, Al1's p orbital along the axis of Vzz holds 0.71 electrons, and the two across it 0.87 each on average; Al2's p orbital along the axis of Vzz holds 0.88 electrons, and the two across it 0.86 each on average. These counts move charge from anions to cations, so they compare only between sites with like neighbours, and to about 0.03 electron. In our tests an imbalance of under 0.2 electron followed the gradient poorly.", "The gradient at Ni1 and Ni2 is less sure than the known error says. In our repeats of gradients over 0.3 × 10²¹ V/m² that passed our other checks, our DFT code's and VASP's sizes differed by over a quarter at 17 of 48 sites of Ni and 12 of 44 of Ir, against 4% of all others.", "At Y, Ni1 and Ni2, a coarser mesh of k-points may change the gradient by up to a quarter, or by 0.04 × 10²¹ V/m² where it is small.", "The remaining notes are on the crystal's structure and ground state.", "The magnetic order is undecided, since the lowest states are too close to rank with confidence. DFT often gives a metal weak moments that the real one lacks, so this one's may not be real."]}, "run_times": {"this_property": ["Our DFT code, r²SCAN single point with electric field gradients, 2 runs (10 atoms, spin-polarised): 26 s (1,152 k-points) and 78 s (2,352 k-points) on 16 vCPUs (Intel Xeon).", "Our DFT code, r²SCAN single point (10 atoms, 576 k-points, spin-polarised): 21 s on 16 vCPUs (Intel Xeon).", "Together these used 33 vCPU-minutes."]}}